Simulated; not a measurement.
{"formula": "ZrV6Sn6", "space_group": "P6/mmm", "property": "relaxed structure and formation energy", "method": {"name": "r²SCAN", "program": "dft", "known_error": "On magnetic metals in our tests, it missed measured formation enthalpies by 0.08 eV per atom and volumes by 2% on average. Its competing phases and elements may have used any of our builds. Put on one zero, their energies agreed within 0.13 meV per atom in nine of ten, but about one magnetic run in fifty ended in another state."}, "notes": ["A learned potential took the relaxation's first steps, and DFT finished it. No distortion of lower symmetry was looked for, except any that an order of spins or orbitals brings, so the crystal may be unstable against one.", "The values with spin–orbit coupling rest on a further run, with no atom moved and the spins started along c. All the others leave it out.", "The hull is built from a list of measured and predicted phases of these elements, in the same method. Most of those were relaxed by a learned potential and then loosely by DFT, which in a few left the potential's cell as it was.", "In our tests the cohesive energies of 22 transition metals missed by 0.4 eV per atom on average, and a compound carries its elements' errors in proportion.", "The states at the Fermi level are averaged over about 0.1 eV.", "A label such as Sn1 counts that element's sites, in the structure's order.", "The formation energy is relative to ω-Zr (lower in r²SCAN than its usual form), bcc V and grey Sn.", "Our list of phases has no other structure of this formula, so none was compared.", "r²SCAN puts grey tin, the reference for Sn, about 0.1 eV per atom too far below white tin, the metal (against the real difference in Mehl et al., arXiv:2010.07168). So a metal's formation energy can be about 0.1 eV too high for each Sn atom, as our fit to measured intermetallics also finds, with a wide scatter. That changes its energy above the hull only where elemental Sn is a competing phase."], "caution": "Some of these results are doubtful; see the notes after them.", "structure": {"cell": {"a": 5.461, "c": 9.196}, "sites": [["Zr", "1a", 0, 0, 0], ["V", "6i", 0.5, 0, 0.2469], ["Sn", "2c", "1/3", "2/3", 0], ["Sn", "2d", "1/3", "2/3", 0.5], ["Sn", "2e", 0, 0, 0.3279]], "relaxed_in": "r²SCAN", "before_relaxation": {"source": "a guess, made by putting other elements into another crystal's structure, and relaxing or resizing it with learned potentials", "space_group": "P6/mmm", "cell": {"a": 5.426, "c": 9.217}, "sites": [["Zr", "1a", 0, 0, 0], ["V", "6i", 0.5, 0, 0.2474], ["Sn", "2c", "1/3", "2/3", 0], ["Sn", "2d", "1/3", "2/3", 0.5], ["Sn", "2e", 0, 0, 0.3206]]}}, "values": {"formation_energy_eV_per_atom": -0.241, "energy_above_hull_meV_per_atom": 0, "cohesive_energy_eV_per_atom": 4.34, "band_gap_eV": 0.0, "states_at_fermi_level_per_eV_per_atom": 0.41, "unenhanced_sommerfeld_coefficient_mJ_per_K2_per_mol_of_atoms": 0.96, "density_g_per_cm3": 7.76, "volume_Å3_per_atom": 18.27, "magnetic_order": "ferrimagnetic", "kind_of_order_is_decided_in_this_method": true, "net_moment_μB_per_formula_unit": 0.8, "formation_energy_with_spin_orbit_eV_per_atom": -0.241, "band_gap_with_spin_orbit_eV": 0.0, "states_at_fermi_level_with_spin_orbit_per_eV_per_atom": 0.4, "dimensions_of_bonding": 3, "is_polar": false, "nearest_neighbours_Å": {"V–V": 2.73, "V–Sn": 2.76, "Zr–Sn": 3.02}, "neighbours": {"Zr": "8 Sn (2 at 3.02 and 6 at 3.15 Å) and 12 V at 3.55 Å", "V": "4 V at 2.73 Å, 6 Sn (2 at 2.76, 2 at 2.81 and 2 at 2.83 Å) and 2 Zr at 3.55 Å [distorted icosahedron]", "Sn1": "6 V at 2.76 Å, 3 Sn at 3.15 Å and 3 Zr at 3.15 Å", "Sn2": "6 V at 2.81 Å and 9 Sn (3 at 3.15 and 6 at 3.53 Å)", "Sn3": "6 V at 2.83 Å, 1 Zr at 3.02 Å and 7 Sn (1 at 3.17 and 6 at 3.53 Å)"}, "lowest_mixture_of_other_formulas": [{"formula": "V2Sn", "space_group": "I4/mmm", "share_of_atoms": 0.692, "formation_energy_eV_per_atom": -0.17, "structure_is_from": "OQMD"}, {"formula": "ZrSn2", "space_group": "Fddd", "share_of_atoms": 0.231, "formation_energy_eV_per_atom": -0.434, "structure_is_from": "the Materials Project"}, {"formula": "Sn", "share_of_atoms": 0.077}], "energy_above_that_mixture_meV_per_atom": -23}, "notes_on_the_results": {"notes": ["The relaxed crystal is itself among the listed phases, one built by analogy with a form of ZrMn₆Sn₆.", "Only some starts reach its moments, and DFT often gives such a metal moments that the real one lacks, so this one's may not be real.", "In its magnetic order, a distortion strains the crystal by up to 0.3%, which is averaged out in the structure that is given."]}, "run_times": {"relaxation_and_ground_state": ["The learned potential PET-OMat, first guess at the structure, which DFT may not use (13 atoms): 6 s on 4 vCPUs (AMD EPYC).", "r²SCAN single point, 9 runs (13 atoms): from 13 s (320 k-points, light settings) to 35 s (320 k-points, spin-polarised, light settings) on 4 vCPUs (AMD EPYC), summing to 3.3 min.", "r²SCAN single point, 11 runs (spin-polarised): from 15 s (13 atoms, 320 k-points, light settings) to 1.9 min (26 atoms, 300 k-points) on 16 vCPUs (AMD EPYC), summing to 7.1 min.", "r²SCAN relaxation, 4 runs: from 9 s (13 atoms, 196 k-points, 6 steps) to 45 s (26 atoms, 90 k-points, spin-polarised, 5 steps) on 16 vCPUs (AMD EPYC), summing to 89 s.", "r²SCAN single point (13 atoms, 75 k-points, spin-polarised): 54 s on 4 vCPUs (AMD EPYC).", "r²SCAN single point with band energies (13 atoms, 600 k-points, bands at 154 k-points, spin-polarised): 67 s on 16 vCPUs (AMD EPYC).", "r²SCAN single point with density of states (13 atoms, 108 k-points, 864-point k-mesh for the density of states, spin-polarised): 24 s on 16 vCPUs (AMD EPYC).", "r²SCAN+SOC single point with density of states (13 atoms, 108 k-points, 864-point k-mesh for the density of states): 84 s on 16 vCPUs (AMD EPYC).", "Together these used 3.3 vCPU-hours."]}}